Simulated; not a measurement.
{"material": "amorphous Si₄₂N₃₂H₂₆ at 2.024 g/cm³", "nominal_atomic_percent": {"H": 26.0, "N": 32.0, "Si": 42.0}, "how_its_cells_were_made": "Learned potentials (NEPs) cooled 6 melts of about 123 atoms (starting temperature 3400 to 4000 K) at 7.5 to 33 K/ps, at the stated density. Of several coolings of each, the amorphous one of lowest energy was annealed by the learned potential PET-MAD. The amorphous ones were 4 from NEP89 and 2 from the NEP fitted to PBEsol. VASP, in r²SCAN+rVV10 without spin, then relaxed each glass's atoms at 0 K. Springs hindered gas molecules from forming while it was hot. The density is an input. So fast a quench leaves far more dangling bonds than a real film has, and the composition may really crystallise or unmix.", "cell": "Number 5 of 6. One cell's values scatter about the glass's.", "atoms_in_the_cell": {"H": 32, "N": 40, "Si": 52}, "structure": {"method": "A learned potential's quench, last relaxed in r²SCAN+rVV10 by our DFT code.", "cubic_cell_side_angstrom": 11.898, "positions_angstrom": {"H": [[0.2, 7.81, 4.43], [1.12, 9.14, 2.5], [4.16, 9.89, 2.4], [5.51, 8.58, 4.72], [7.27, 8.42, 6.79], [11.05, 1.07, 6.68], [7.06, 9.27, 11.23], [1.61, 0.47, 9.3], [10.63, 2.13, 4.15], [11.55, 3.43, 7.68], [8.69, 8.9, 8.51], [4.35, 7.55, 2.63], [4.35, 9.58, 11.34], [9.17, 7.67, 4.36], [4.86, 11.07, 4.41], [4.95, 7.22, 9.11], [7.8, 8.13, 1.3], [3.09, 8.57, 4.6], [6.09, 11.08, 6.19], [11.16, 10.72, 3.6], [2.8, 11.67, 3.36], [1.55, 11.06, 1.12], [2.26, 10.36, 6.6], [11.43, 10.58, 7.71], [0.23, 3.53, 4.55], [1.38, 1.39, 0.65], [2.57, 1.5, 7.33], [11.31, 1.71, 2.43], [2.29, 2.74, 2.29], [4.69, 0.97, 0.45], [7.28, 10.6, 2.24], [2.69, 4.31, 4.67]], "N": [[9.55, 9.69, 11.87], [6.26, 4.7, 10.95], [6.06, 5.65, 2.81], [8.85, 5.88, 7.53], [3.59, 4.26, 7.08], [5.64, 9.7, 8.94], [1.21, 4.72, 11.36], [2.37, 2.98, 9.48], [1.36, 8.26, 8.03], [8.53, 1.86, 7.09], [11.86, 9.62, 10.09], [5.81, 2.22, 7.2], [10.07, 5.29, 5.14], [8.85, 0.82, 2.56], [6.96, 1.55, 4.67], [5.46, 3.94, 5.03], [10.57, 0.35, 0.31], [3.41, 5.08, 2.51], [4.09, 8.53, 6.97], [11.22, 10.99, 2.62], [8.94, 5.65, 2.68], [11.21, 6.37, 7.65], [6.77, 11.51, 6.82], [1.64, 5.58, 8.73], [4.4, 6.32, 5.18], [3.61, 3.55, 0.18], [10.78, 3.57, 7.03], [7.34, 5.99, 5.2], [4.37, 6.39, 0.33], [1.03, 1.99, 11.81], [6.79, 7.71, 7.34], [6.2, 4.98, 7.65], [4.9, 2.5, 2.6], [2.03, 7.55, 10.76], [4.19, 4.96, 9.68], [7.49, 3.34, 3.05], [9.67, 8.67, 8.37], [2.86, 9.83, 9.22], [9.77, 2.21, 4.69], [1.7, 6.25, 5.99]], "Si": [[4.19, 11.21, 3.08], [4.27, 8.04, 5.33], [2.68, 1.38, 8.81], [10.25, 5.19, 6.82], [1.1, 6.09, 10.31], [1.0, 6.65, 7.53], [9.45, 3.31, 0.32], [11.12, 6.91, 11.48], [3.1, 5.24, 5.72], [0.48, 10.15, 1.62], [8.38, 1.99, 3.72], [7.02, 1.29, 6.38], [6.04, 2.83, 3.87], [9.79, 6.95, 8.52], [0.95, 6.52, 4.39], [2.67, 9.3, 7.55], [5.37, 8.22, 8.12], [4.76, 0.61, 9.69], [10.28, 3.23, 9.95], [5.81, 4.47, 9.28], [3.55, 3.44, 1.94], [7.59, 0.03, 1.61], [4.54, 4.9, 11.35], [10.49, 0.53, 2.06], [11.22, 9.21, 11.7], [10.65, 10.04, 8.84], [11.36, 4.74, 4.12], [5.26, 3.77, 6.73], [7.28, 6.11, 6.95], [3.01, 7.62, 0.33], [5.82, 5.57, 4.53], [2.1, 3.24, 11.18], [6.18, 2.25, 8.97], [1.5, 8.84, 9.68], [7.48, 4.85, 2.19], [6.47, 11.16, 8.52], [4.64, 6.22, 2.04], [10.06, 2.14, 6.38], [8.23, 8.54, 11.82], [2.92, 4.44, 8.67], [10.29, 4.65, 2.06], [8.73, 11.51, 9.42], [2.01, 6.16, 2.31], [11.28, 1.69, 11.33], [9.09, 11.37, 11.7], [4.36, 10.24, 9.99], [8.54, 1.85, 8.88], [8.98, 6.59, 10.77], [7.74, 4.86, 11.79], [5.3, 0.94, 1.81], [8.85, 6.22, 4.34], [0.37, 5.35, 0.89]]}}, "density": {"method": "It's an input.", "g_per_cm3": 2.02}, "pressure": {"method": "The static pressure at that density, in r²SCAN+rVV10 by our DFT code.", "known_error": "It was within 1.5 GPa of VASP's in 19 films. It depends on the quench, and isn't a prediction of a deposited film's stress.", "gpa": -0.4}, "thermal_conductivity": {"method": "Calculated by the harmonic theory of Allen and Feldman, in r²SCAN+rVV10 without spin, by our plane-wave PAW DFT code. That relaxed the cell's atoms again at its volume, to 0.003 eV/Å, and found its force constants by perturbation theory, at 500 eV and the k-point (¼, ¼, ¼). They were interpolated to 4×4×4 wavevectors. The long-ranged forces of the Born charges are left out in this cell, where the filled and empty levels at that k-point, which may be a defect's, lie within 0.5 eV, and the levels there are smeared by 0.05 eV. A mode's diffusivity sums its couplings to the others by the heat flux, and we gave that sum's delta function a Gaussian's standard deviation of 1.5 meV, which is four spacings of the lower half of the modes. The modes have Bose–Einstein statistics, and the structure is frozen at every temperature. Anharmonicity, the long free paths of sound waves, any electrons' heat and a film's interfaces are left out.", "known_error": "It failed its check, and can read far too low. For 17 films of silicon nitride, silicon and carbon at room temperature, it gave a median 0.7 of the measured value, and 0.4 to 1.0 for eight in ten. It told them apart no better than one constant does. Hydrogenated silicon came out at a third of the measured value, and a bulk diamond-like carbon at under a tenth. Three carbon films read 0.8 to 1.5 at room temperature, and 0.4 to 0.9 at 100 K.", "at_300_k_w_per_m_k": 0.614, "along_x_y_and_z_at_300_k_w_per_m_k": [0.717, 0.461, 0.665], "by_temperature_w_per_m_k": {"100 K": 0.298, "150 K": 0.424, "200 K": 0.51, "250 K": 0.571, "300 K": 0.614, "400 K": 0.669, "500 K": 0.702, "600 K": 0.721}}, "run_times": ["r²SCAN+rVV10 relaxation, perturbation theory and Allen–Feldman sums in our DFT code (124 atoms): 1,570 s on 16 vCPUs (AMD EPYC)."]}